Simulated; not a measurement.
{"formula": "W3Co3C", "space_group": "Fd-3m", "property": "orbital make-up of the electronic states", "method": {"name": "r²SCAN, with Löwdin's projections of the states", "program": "our DFT code", "known_error": "In our tests on 61 crystals, our DFT code and VASP agreed within 0.05 eV on a centre and 1 point on a share nine times in ten, but another choice of orbitals often changes a share by 10 to 60% of itself, and typically moves a centre by 0.1 eV, or by 0.3 for an early metal's d and 0.7 for a metal's p."}, "notes": ["Our DFT code projects the states on free atoms' orbitals, made orthogonal by Löwdin's method, and our own script averages over energy, so counts and shares are approximate.", "A shell's centre is the mean energy of the middle 80% of its filled states, over all its element's atoms, and its marks are the means around their 10% and 90% points. Its count includes its share of the bonds, so a formally empty shell has one too.", "Energies are from the Fermi level, and states are counted down to −12 eV, or −17 for W 5d and C 2p. A shell may have gaps between its marks, so its centre is a mean and needn't be a level. Weight in a distant band can pull a mark far out, and the centre too.", "Densities of states are of both spins, and are converged to about 5%, except beside narrow peaks and in dips. Those at the Fermi level are averaged over about 0.1 eV, so beside a steep edge they take in its tail.", "The rest of the states lies in shells that aren't named, such as most elements' outer s, or in no orbital, as between the atoms. Most metals' empty p shells aren't projected on, so their neighbours' counts and shares take in part of that weight.", "These states are calculated without spin–orbit coupling, which would split W 5d.", "The remaining notes are on the crystal's structure and ground state.", "r²SCAN puts the magnetic metals Cr, Fe and Co too low in energy beside many of their compounds, so one that has been made can seem unstable, most of all where that element is among its competing phases.", "r²SCAN can give a metal moments that are too large, or that the real one lacks, and can choose the wrong order."], "structure": {"origin_choice": 2, "cell": {"a": 11.032}, "sites": [["W", "48f", 0.4244, 0.125, 0.125], ["Co", "16c", 0, 0, 0], ["Co", "32e", 0.2052, 0.2052, 0.2052], ["C", "16d", 0.5, 0.5, 0.5]], "relaxed_in": "r²SCAN", "starting_structure": "a calculated one from the Materials Project"}, "values": {"filled_shells": {"W 5d": {"electrons_per_atom": 5.0, "centre_eV": -3.33, "lower_mark_eV": -6.9, "upper_mark_eV": -0.6}, "Co 3d": {"electrons_per_atom": 7.7, "centre_eV": -2.79, "lower_mark_eV": -4.8, "upper_mark_eV": -0.6}, "C 2p": {"electrons_per_atom": 3.3, "centre_eV": -5.55, "lower_mark_eV": -7.7, "upper_mark_eV": -2.2}}, "states_at_the_fermi_level_per_eV_per_atom": 0.75, "mean_states_per_eV_per_atom_in_ranges_from_the_fermi_level": {"−1.5 to 0 eV": 0.85, "−0.3 to 0 eV": 0.9, "0 to 0.3 eV": 0.68, "0 to 1.5 eV": 0.8}, "shares_at_the_fermi_level_percent": {"Co 3d": 52, "W 5d": 39, "C 2p": 3, "the rest": 5}, "states_at_the_fermi_level_per_eV_per_atom_of_its_element": {"W 5d": 0.68, "Co 3d": 0.91, "C 2p": 0.18}}, "ground_state": {"method": "r²SCAN", "program": "our DFT code", "energy_above_hull_meV_per_atom": 95, "magnetic_order": "ferromagnetic"}, "notes_on_the_results": {"notes": ["Within 1.5 eV of the Fermi level the density of states, per eV and atom and averaged over about 0.1 eV, is highest (1.20) at −0.65 eV. It stays above half of that from −0.97 to +1.43 eV. Within 1.5 eV of the Fermi level it is lowest (0.46) at −1.10 eV."]}, "run_times": {"this_property": ["Our DFT code, r²SCAN single point with density of states (28 atoms, 6×6×6 k-mesh, 11×11×11 k-mesh for the density of states, spin-polarised): 1.7 min on 16 vCPUs (AMD EPYC)."]}}